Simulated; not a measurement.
{"material": "CuPd(110) on LaScO₃(010) (orthorhombic perovskite structure)", "family": "metal films on oxides and halides", "design": {"metal": "CuPd(110)", "substrate": "LaScO3(010)"}, "interface": "CuPd(110) on LaScO₃(010) (orthorhombic perovskite structure)", "metal_structure": "caesium chloride", "model": "A clean film on a clean face, at 0 K. It is strained to a common cell with at least six of its atoms to a layer, and never to a smaller one or a multiple of that, even where the two lattices match, so it usually meets the face at many different sites. The work of adhesion is the work to part them, or twice the metal's surface energy if that is less. The contact angle follows from it by the Young–Dupré equation.", "method": "r²SCAN+rVV10 with PAW at 450 eV, in the DFT code. The learned potential PET-MAD searched for the face's reconstruction and the film's placing, and DFT relaxed the lowest that it found, with the ceramic's lower half held and the film's outer layers rigid. There is no dipole correction. The ceramic's surface energy is that of the lowest reconstruction that PET-MAD found in short searches of the face's smallest cell and of larger ones, by r²SCAN+rVV10, with its own PAW datasets and a smooth cutoff centred on 540 eV. It was relaxed on the slab's top, and the underside's share was taken off, so that the value is for a slab with it on both faces. A longer search might lower it. Each material's crystal, the ceramic's surface energy, the metal's and an insulator's band edges were calculated once beforehand, and aren't among this design's timed runs. The crystals and edges are from the DFT code, and a surface energy whose method isn't given above is from the DFT code.", "check_against_measurements": {"summary": "The work of adhesion was compared with published wetting, mostly read at second hand (Harding 1970, Ogino 1973, Li 1992, Gladkikh 2015, and others). Nearly all is of liquid drops, whose works were divided by 0.78, the median ratio of the liquids' measured tensions to the calculated surface energies. On 46 pairs, changes were 0.73 J/m² off, against 0.84 for predicting none, but changes of substrate alone were no better than predicting none, and Fe, Co and Ni on silica came out about 1 J/m² too low. So the least change is supported only for a change of metal. A single contact angle, fitted to all pairs, does better, at 0.60. Pairs that reacted in the laboratory were left out, though some are allowed here, such as Ti on MgO. The angle was not scored, and the height and the barrier are unchecked. Three pairs that were found later, on Y₂O₃ and BaTiO₃, were missed by 0.4 to 0.6 J/m², and leave those figures nearly as they are. Only 16 of the listed crystals were compared, so the rest are unchecked, as are films of Sb, Bi and compounds.", "properties": {"work of adhesion": {"bar": "missed, with an error in a change of 0.73 J/m² where at most 0.45 was allowed, and 73% of signs right where 80% were needed", "least_change_taken_as_resolved": "0.8 J/m²"}}, "failed": {"a work of adhesion's change between two substrates": "an error in a change of 0.68 J/m², against a bar of 0.45 and 0.60 for predicting no change"}}, "warnings": ["This face is polar, so half of its outermost plane was moved to the slab's other side. A real one may be compensated otherwise.", "The film is perfectly ordered, and none of its elements is let gather at a face. Its contact angle is only formal."], "caution": "Some of these results are doubtful; see the notes after them.", "work_of_adhesion_J_per_m2": null, "work_to_part_J_per_m2": null, "work_to_part_before_sides_relax_J_per_m2": null, "work_to_part_by_PET_MAD_J_per_m2": null, "given_back_as_sides_relax_J_per_m2": null, "contact_angle_degrees": null, "metal_surface_energy_J_per_m2": 1.95, "ceramic_surface_energy_mean_of_both_faces_J_per_m2": 1.75, "first_layer_above_highest_ceramic_atom_angstrom": 1.89, "first_layer_to_nearest_ceramic_atom": {"Cu–Sc": {"least_angstrom": 2.56, "mean_angstrom": 2.9, "film_atoms": 8, "film_atoms_near_the_least": 4, "near_means_within_angstrom": 0.35}, "Cu–O": {"least_angstrom": 1.94, "mean_angstrom": 2.6, "film_atoms": 8, "film_atoms_near_the_least": 4, "near_means_within_angstrom": 0.35}, "Cu–La": {"least_angstrom": 3.75, "mean_angstrom": 4.08, "film_atoms": 8, "film_atoms_near_the_least": 3, "near_means_within_angstrom": 0.35}, "Pd–Sc": {"least_angstrom": 2.44, "mean_angstrom": 3.09, "film_atoms": 8, "film_atoms_near_the_least": 3, "near_means_within_angstrom": 0.35}, "Pd–O": {"least_angstrom": 2.17, "mean_angstrom": 3.05, "film_atoms": 8, "film_atoms_near_the_least": 1, "near_means_within_angstrom": 0.35}, "Pd–La": {"least_angstrom": 3.75, "mean_angstrom": 4.2, "film_atoms": 8, "film_atoms_near_the_least": 5, "near_means_within_angstrom": 0.35}}, "in_the_top_angstrom_of_a_cell_of_the_bare_face": "1 Sc and 2 O, for the reconstruction under the film", "area_angstrom2": 98.2, "film_principal_strains": [0.0129, -0.0263], "angle_as_laid_between_film_shortest_in_plane_bond_and_face_shortest_repeat_degrees": 34.2, "k_mesh": [5, 2, 1], "electron_barrier_with_HSE06_edges_eV": null, "ceramic_HSE06_gap_on_its_mesh_eV": 5.86, "barrier_range_over_the_middle_atoms_eV": null, "barrier_definition": "The bulk's HSE06 conduction edge, lined up on the electrostatic potential at the slab's middle atoms, less the slab's r²SCAN+rVV10 Fermi level. The range is the span of those atoms' line-ups. That span is between single sites of a thin, relaxed slab, and isn't the mean's error. In 173 test designs the innermost atoms alone moved the mean by at most about 0.25 eV.", "bulk_HSE06_and_r2SCAN_edges_seconds_on_16_CPUs": 309, "crystals": ["LaScO₃ is indexed in Pnma, with a = 5.776 Å, b = 8.071 Å, c = 5.665 Å, as DFT relaxed it. It started from the Crystallography Open Database's entry 1532823, which PET-MAD relaxed first.", "CuPd is indexed in Pm-3m, with a = 2.966 Å, as DFT relaxed it. It started from the Crystallography Open Database's entry 9008813, which PET-MAD relaxed first."], "structure_relaxed_by_PET_MAD": {"cell_angstrom": [[0.0, 5.776, 0.0], [-16.994, 0.0, 0.0], [0.0, 0.0, 35.395]], "elements": ["Sc", "Sc", "Sc", "O", "O", "O", "O", "O", "O", "La", "La", "La", "La", "La", "La", "O", "O", "O", "O", "O", "O", "O", "O", "O", "O", "O", "O", "Sc", "Sc", "Sc", "Sc", "Sc", "Sc", "O", "O", "O", "O", "O", "O", "La", "La", "La", "La", "La", "La", "O", "O", "O", "O", "O", "O", "O", "O", "O", "O", "O", "O", "Sc", "Sc", "Sc", "Sc", "Sc", "Sc", "O", "O", "O", "O", "O", "O", "La", "La", "La", "La", "La", "La", "O", "O", "O", "O", "O", "O", "O", "O", "O", "O", "O", "O", "Sc", "Sc", "Sc", "Sc", "Sc", "Sc", "O", "O", "O", "O", "O", "O", "La", "La", "La", "La", "La", "La", "O", "O", "O", "O", "O", "O", "O", "O", "O", "O", "O", "O", "Sc", "Sc", "Sc", "Pd", "Pd", "Pd", "Pd", "Pd", "Pd", "Pd", "Pd", "Cu", "Cu", "Cu", "Cu", "Cu", "Cu", "Cu", "Cu", "Pd", "Pd", "Pd", "Pd", "Pd", "Pd", "Pd", "Pd", "Cu", "Cu", "Cu", "Cu", "Cu", "Cu", "Cu", "Cu", "Pd", "Pd", "Pd", "Pd", "Pd", "Pd", "Pd", "Pd", "Cu", "Cu", "Cu", "Cu", "Cu", "Cu", "Cu", "Cu", "Pd", "Pd", "Pd", "Pd", "Pd", "Pd", "Pd", "Pd", "Cu", "Cu", "Cu", "Cu", "Cu", "Cu", "Cu", "Cu"], "positions_angstrom": [[-8.589, 2.979, 5.5], [-2.924, 2.979, 5.5], [-14.254, 2.979, 5.5], [-9.936, 1.767, 5.837], [-4.271, 1.767, 5.837], [-15.6, 1.767, 5.837], [-9.547, 4.508, 5.894], [-3.883, 4.508, 5.894], [-15.212, 4.508, 5.894], [-8.633, 0.258, 7.429], [-2.969, 0.258, 7.429], [-14.298, 0.258, 7.429], [-11.15, 3.242, 7.424], [-5.485, 3.242, 7.424], [-16.814, 3.242, 7.424], [-7.783, 2.675, 7.278], [-2.118, 2.675, 7.278], [-13.447, 2.675, 7.278], [-6.37, 5.476, 7.501], [-0.705, 5.476, 7.501], [-12.034, 5.476, 7.501], [-9.67, 4.567, 9.017], [-4.006, 4.567, 9.017], [-15.335, 4.567, 9.017], [-10.138, 1.709, 8.992], [-4.473, 1.709, 8.992], [-15.802, 1.709, 8.992], [-8.462, 2.889, 9.463], [-2.798, 2.889, 9.463], [-14.127, 2.889, 9.463], [-11.384, 0.015, 9.402], [-5.719, 0.015, 9.402], [-0.055, 0.015, 9.402], [-7.339, 1.208, 9.883], [-1.674, 1.208, 9.883], [-13.004, 1.208, 9.883], [-6.839, 4.072, 9.923], [-1.174, 4.072, 9.923], [-12.503, 4.072, 9.923], [-8.449, 5.53, 11.47], [-2.785, 5.53, 11.47], [-14.114, 5.53, 11.47], [-5.719, 2.636, 11.471], [-0.055, 2.636, 11.471], [-11.384, 2.636, 11.471], [-9.04, 3.058, 11.447], [-3.376, 3.058, 11.447], [-14.705, 3.058, 11.447], [-10.779, 0.185, 11.461], [-5.114, 0.185, 11.461], [-16.444, 0.185, 11.461], [-6.822, 4.068, 13.063], [-1.158, 4.068, 13.063], [-12.487, 4.068, 13.063], [-7.339, 1.18, 13.063], [-1.675, 1.18, 13.063], [-13.004, 1.18, 13.063], [-11.329, 0.0, 13.481], [-5.665, 0.0, 13.481], [0.0, 0.0, 13.481], [-8.497, 2.888, 13.481], [-2.832, 2.888, 13.481], [-14.161, 2.888, 13.481], [-10.181, 1.717, 13.888], [-4.512, 1.715, 13.894], [-15.848, 1.711, 13.885], [-9.637, 4.609, 13.869], [-3.978, 4.603, 13.873], [-15.314, 4.601, 13.87], [-8.541, 0.255, 15.502], [-2.924, 0.251, 15.514], [-14.215, 0.244, 15.484], [-11.266, 3.13, 15.505], [-5.603, 3.14, 15.517], [-16.943, 3.124, 15.491], [-7.929, 2.68, 15.508], [-2.256, 2.67, 15.516], [-13.6, 2.679, 15.482], [-6.21, 5.595, 15.519], [-0.587, 5.565, 15.512], [-11.885, 5.576, 15.5], [-9.691, 4.563, 16.972], [-4.038, 4.544, 17.0], [-15.344, 4.57, 16.99], [-10.146, 1.66, 17.053], [-4.482, 1.675, 17.052], [-15.828, 1.642, 17.019], [-8.54, 2.896, 17.593], [-2.861, 2.88, 17.601], [-14.22, 2.854, 17.528], [-11.279, 5.767, 17.5], [-5.618, 5.786, 17.552], [-16.99, 5.754, 17.507], [-7.291, 1.21, 18.053], [-1.642, 1.17, 18.084], [-12.969, 1.177, 17.942], [-6.854, 4.134, 18.002], [-1.161, 4.085, 18.038], [-12.492, 4.074, 17.945], [-8.322, 5.461, 19.671], [-2.578, 5.388, 19.747], [-14.011, 5.405, 19.464], [-5.756, 2.676, 19.577], [-0.099, 2.566, 19.621], [-11.484, 2.616, 19.569], [-9.255, 3.234, 19.461], [-3.467, 3.232, 19.507], [-14.884, 3.16, 19.412], [-10.679, 0.2, 19.629], [-4.855, 0.254, 19.618], [-16.298, 0.164, 19.568], [-6.731, 4.254, 21.003], [-0.947, 4.038, 21.271], [-12.589, 4.093, 21.072], [-6.972, 1.274, 21.171], [-1.176, 1.077, 21.397], [-12.883, 1.11, 21.1], [-11.463, 5.624, 21.443], [-5.605, 5.71, 21.454], [0.235, 5.544, 21.473], [-20.206, 8.204, 23.523], [-15.825, 8.212, 23.523], [-11.568, 8.145, 23.556], [-24.446, 8.04, 23.19], [-20.283, 5.294, 23.447], [-15.658, 5.279, 23.731], [-11.65, 5.24, 23.884], [-24.421, 5.22, 23.551], [-22.307, 6.82, 23.776], [-18.09, 6.818, 23.389], [-13.719, 6.816, 22.906], [-9.538, 6.631, 23.476], [-22.348, 9.509, 23.606], [-18.044, 9.623, 23.283], [-13.64, 9.608, 22.804], [-9.52, 9.61, 23.451], [-22.116, 8.193, 25.786], [-17.965, 8.189, 25.555], [-13.718, 8.17, 25.319], [-9.424, 8.143, 25.604], [-22.207, 5.244, 25.707], [-17.903, 5.287, 25.544], [-13.697, 5.279, 25.63], [-9.422, 5.252, 25.679], [-20.046, 6.69, 25.616], [-15.83, 6.795, 25.715], [-11.596, 6.804, 25.765], [-24.287, 6.768, 25.584], [-20.028, 9.661, 25.619], [-15.826, 9.552, 25.73], [-11.592, 9.493, 25.776], [-24.301, 9.488, 25.552], [-19.925, 8.159, 27.797], [-15.677, 8.159, 27.797], [-11.428, 8.159, 27.797], [-24.174, 8.159, 27.797], [-19.925, 5.272, 27.797], [-15.677, 5.272, 27.797], [-11.428, 5.272, 27.797], [-24.174, 5.272, 27.797], [-22.05, 6.716, 27.797], [-17.801, 6.716, 27.797], [-13.553, 6.716, 27.797], [-9.304, 6.716, 27.797], [-22.05, 9.604, 27.797], [-17.801, 9.604, 27.797], [-13.553, 9.604, 27.797], [-9.304, 9.604, 27.797], [-22.05, 8.159, 29.895], [-17.801, 8.159, 29.895], [-13.553, 8.159, 29.895], [-9.304, 8.159, 29.895], [-22.05, 5.272, 29.895], [-17.801, 5.272, 29.895], [-13.553, 5.272, 29.895], [-9.304, 5.272, 29.895], [-19.925, 6.716, 29.895], [-15.677, 6.716, 29.895], [-11.428, 6.716, 29.895], [-24.174, 6.716, 29.895], [-19.925, 9.604, 29.895], [-15.677, 9.604, 29.895], [-11.428, 9.604, 29.895], [-24.174, 9.604, 29.895]]}, "structure_relaxed_by_DFT": {"cell_angstrom": [[0.0, 5.776, 0.0], [-16.994, 0.0, 0.0], [0.0, 0.0, 35.395]], "elements": ["Sc", "Sc", "Sc", "O", "O", "O", "O", "O", "O", "La", "La", "La", "La", "La", "La", "O", "O", "O", "O", "O", "O", "O", "O", "O", "O", "O", "O", "Sc", "Sc", "Sc", "Sc", "Sc", "Sc", "O", "O", "O", "O", "O", "O", "La", "La", "La", "La", "La", "La", "O", "O", "O", "O", "O", "O", "O", "O", "O", "O", "O", "O", "Sc", "Sc", "Sc", "Sc", "Sc", "Sc", "O", "O", "O", "O", "O", "O", "La", "La", "La", "La", "La", "La", "O", "O", "O", "O", "O", "O", "O", "O", "O", "O", "O", "O", "Sc", "Sc", "Sc", "Sc", "Sc", "Sc", "O", "O", "O", "O", "O", "O", "La", "La", "La", "La", "La", "La", "O", "O", "O", "O", "O", "O", "O", "O", "O", "O", "O", "O", "Sc", "Sc", "Sc", "Pd", "Pd", "Pd", "Pd", "Pd", "Pd", "Pd", "Pd", "Cu", "Cu", "Cu", "Cu", "Cu", "Cu", "Cu", "Cu", "Pd", "Pd", "Pd", "Pd", "Pd", "Pd", "Pd", "Pd", "Cu", "Cu", "Cu", "Cu", "Cu", "Cu", "Cu", "Cu", "Pd", "Pd", "Pd", "Pd", "Pd", "Pd", "Pd", "Pd", "Cu", "Cu", "Cu", "Cu", "Cu", "Cu", "Cu", "Cu", "Pd", "Pd", "Pd", "Pd", "Pd", "Pd", "Pd", "Pd", "Cu", "Cu", "Cu", "Cu", "Cu", "Cu", "Cu", "Cu"], "positions_angstrom": [[-8.589, 2.979, 5.5], [-2.924, 2.979, 5.5], [-14.254, 2.979, 5.5], [-9.936, 1.767, 5.837], [-4.271, 1.767, 5.837], [-15.6, 1.767, 5.837], [-9.547, 4.508, 5.894], [-3.883, 4.508, 5.894], [-15.212, 4.508, 5.894], [-8.633, 0.258, 7.429], [-2.969, 0.258, 7.429], [-14.298, 0.258, 7.429], [-11.15, 3.242, 7.424], [-5.485, 3.242, 7.424], [-16.814, 3.242, 7.424], [-7.783, 2.675, 7.278], [-2.118, 2.675, 7.278], [-13.447, 2.675, 7.278], [-6.37, 5.476, 7.501], [-0.705, 5.476, 7.501], [-12.034, 5.476, 7.501], [-9.67, 4.567, 9.017], [-4.006, 4.567, 9.017], [-15.335, 4.567, 9.017], [-10.138, 1.709, 8.992], [-4.473, 1.709, 8.992], [-15.802, 1.709, 8.992], [-8.462, 2.889, 9.463], [-2.798, 2.889, 9.463], [-14.127, 2.889, 9.463], [-11.384, 0.015, 9.402], [-5.719, 0.015, 9.402], [-0.055, 0.015, 9.402], [-7.339, 1.208, 9.883], [-1.674, 1.208, 9.883], [-13.004, 1.208, 9.883], [-6.839, 4.072, 9.923], [-1.174, 4.072, 9.923], [-12.503, 4.072, 9.923], [-8.449, 5.53, 11.47], [-2.785, 5.53, 11.47], [-14.114, 5.53, 11.47], [-5.719, 2.636, 11.471], [-0.055, 2.636, 11.471], [-11.384, 2.636, 11.471], [-9.04, 3.058, 11.447], [-3.376, 3.058, 11.447], [-14.705, 3.058, 11.447], [-10.779, 0.185, 11.461], [-5.114, 0.185, 11.461], [-16.444, 0.185, 11.461], [-6.822, 4.068, 13.063], [-1.158, 4.068, 13.063], [-12.487, 4.068, 13.063], [-7.339, 1.18, 13.063], [-1.675, 1.18, 13.063], [-13.004, 1.18, 13.063], [-11.329, 0.0, 13.481], [-5.665, 0.0, 13.481], [0.0, 0.0, 13.481], [-8.497, 2.888, 13.481], [-2.832, 2.888, 13.481], [-14.161, 2.888, 13.481], [-10.169, 1.71, 13.904], [-4.503, 1.708, 13.907], [-15.834, 1.704, 13.9], [-9.651, 4.598, 13.888], [-3.991, 4.594, 13.888], [-15.326, 4.592, 13.884], [-8.54, 0.251, 15.495], [-2.915, 0.25, 15.498], [-14.21, 0.246, 15.468], [-11.266, 3.133, 15.495], [-5.609, 3.139, 15.498], [-16.944, 3.128, 15.477], [-7.944, 2.706, 15.524], [-2.27, 2.696, 15.522], [-13.611, 2.707, 15.499], [-6.199, 5.618, 15.532], [-0.573, 5.591, 15.515], [-11.873, 5.604, 15.514], [-9.672, 4.587, 17.027], [-4.02, 4.564, 17.041], [-15.321, 4.599, 17.033], [-10.166, 1.688, 17.112], [-4.506, 1.704, 17.102], [-15.848, 1.672, 17.075], [-8.536, 2.887, 17.588], [-2.857, 2.878, 17.577], [-14.219, 2.856, 17.528], [-11.283, 5.772, 17.495], [-5.616, 5.784, 17.537], [-16.985, 5.759, 17.486], [-7.294, 1.197, 18.048], [-1.657, 1.151, 18.051], [-12.972, 1.179, 17.951], [-6.853, 4.125, 18.007], [-1.152, 4.072, 18.01], [-12.5, 4.077, 17.957], [-8.33, 5.451, 19.634], [-2.565, 5.389, 19.692], [-14.033, 5.414, 19.442], [-5.714, 2.669, 19.533], [-0.099, 2.572, 19.582], [-11.457, 2.629, 19.543], [-9.246, 3.225, 19.48], [-3.446, 3.216, 19.513], [-14.897, 3.164, 19.434], [-10.699, 0.184, 19.633], [-4.86, 0.221, 19.61], [-16.336, 0.152, 19.577], [-6.736, 4.217, 21.055], [-0.974, 4.045, 21.278], [-12.618, 4.106, 21.089], [-6.965, 1.25, 21.132], [-1.226, 1.08, 21.386], [-12.921, 1.123, 21.124], [-11.47, 5.643, 21.428], [-5.577, 5.682, 21.428], [0.21, 5.559, 21.469], [-20.235, 8.214, 23.422], [-15.856, 8.191, 23.435], [-11.502, 8.145, 23.469], [-24.497, 8.082, 22.945], [-20.345, 5.308, 23.359], [-15.588, 5.256, 23.624], [-11.624, 5.231, 23.826], [-24.391, 5.244, 23.456], [-22.37, 6.891, 23.68], [-18.14, 6.848, 23.33], [-13.672, 6.882, 22.908], [-9.509, 6.612, 23.415], [-22.388, 9.479, 23.528], [-18.072, 9.606, 23.234], [-13.595, 9.527, 22.77], [-9.498, 9.653, 23.396], [-22.07, 8.203, 25.688], [-17.966, 8.193, 25.482], [-13.714, 8.198, 25.22], [-9.407, 8.15, 25.487], [-22.2, 5.259, 25.566], [-17.882, 5.297, 25.425], [-13.68, 5.293, 25.55], [-9.384, 5.259, 25.58], [-20.033, 6.688, 25.508], [-15.817, 6.798, 25.593], [-11.572, 6.82, 25.657], [-24.27, 6.807, 25.458], [-20.016, 9.681, 25.509], [-15.825, 9.555, 25.62], [-11.565, 9.491, 25.68], [-24.276, 9.477, 25.428], [-19.938, 8.168, 27.673], [-15.69, 8.168, 27.673], [-11.442, 8.168, 27.673], [-24.187, 8.168, 27.673], [-19.938, 5.28, 27.673], [-15.69, 5.28, 27.673], [-11.442, 5.28, 27.673], [-24.187, 5.28, 27.673], [-22.062, 6.724, 27.673], [-17.814, 6.724, 27.673], [-13.566, 6.724, 27.673], [-9.317, 6.724, 27.673], [-22.062, 9.612, 27.673], [-17.814, 9.612, 27.673], [-13.566, 9.612, 27.673], [-9.317, 9.612, 27.673], [-22.062, 8.168, 29.77], [-17.814, 8.168, 29.77], [-13.566, 8.168, 29.77], [-9.317, 8.168, 29.77], [-22.062, 5.28, 29.77], [-17.814, 5.28, 29.77], [-13.566, 5.28, 29.77], [-9.317, 5.28, 29.77], [-19.938, 6.724, 29.77], [-15.69, 6.724, 29.77], [-11.442, 6.724, 29.77], [-24.187, 6.724, 29.77], [-19.938, 9.612, 29.77], [-15.69, 9.612, 29.77], [-11.442, 9.612, 29.77], [-24.187, 9.612, 29.77]]}, "notes_on_the_results": {"warnings": ["The film wasn't laid on the reconstruction whose surface energy is given, but on a costlier one. On the lower one its height, its structure and any barrier could differ a good deal."], "why_null": "Values of work_of_adhesion_J_per_m2, work_to_part_J_per_m2, work_to_part_before_sides_relax_J_per_m2, work_to_part_by_PET_MAD_J_per_m2, given_back_as_sides_relax_J_per_m2, contact_angle_degrees, electron_barrier_with_HSE06_edges_eV and barrier_range_over_the_middle_atoms_eV that aren't known to be sound are left out."}, "run_times": ["search of a film's placings with PET-MAD (184 atoms): 185 s on 16 vCPUs (AMD EPYC).", "r²SCAN+rVV10 relaxation of a slab, 5 runs (64 to 184 atoms): 85 to 2,133 s each on 16 vCPUs (AMD EPYC, Intel Xeon).", "r²SCAN+rVV10 levels of a slab (184 atoms): 382 s on 16 vCPUs (AMD EPYC)."]}